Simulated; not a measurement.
{"formula": "CrNiRh2", "space_group": "Pmmm", "property": "plasma frequency and Fermi velocity", "method": {"name": "r²SCAN", "program": "The DFT code and BoltzTraP2 26.3.1", "known_error": "In our tests on 28 metals, its plasma frequencies missed the measured ones by 13% in the median and were mostly too high, most of all in the magnets Fe and FeSn, at 1.7 and 2.6 times the measured."}, "notes": ["BoltzTraP2 interpolated the bands from 2142 irreducible k-points. The sums over the Fermi surface are at 300 K, without spin–orbit coupling. The plasma frequency is Drude's, unscreened. All electrons are taken to have one mean free path λ, which isn't calculated. Correlations that make electrons heavier are left out.", "These are the figures of the magnetic order that is given, and can change much with that order.", "The remaining notes are on the crystal's structure and ground state.", "r²SCAN puts the magnetic metals Cr, Fe and Co too low in energy beside many of their compounds, so one that has been made can seem unstable, most of all where that element is among its competing phases.", "r²SCAN can give a metal moments that are too large, or that the real one lacks, and can choose the wrong order."], "structure": {"cell": {"a": 2.673, "b": 3.599, "c": 5.32}, "sites": [["Cr", "1a", 0, 0, 0], ["Ni", "1c", 0, 0, 0.5], ["Rh", "2t", 0.5, 0.5, 0.2525]], "relaxed_in": "r²SCAN", "starting_structure": "a calculated one from the Alexandria database"}, "values": {"plasma_frequency_eV": 5.01, "rms_fermi_velocity_1e5_m_per_s": 3.35, "resistivity_times_mean_free_path_1e-16_ohm_m2": 7.13, "lowest_plasma_frequency_eV": 4.37, "highest_plasma_frequency_eV": 5.84, "resistivity_times_mean_free_path_along_best_axis_1e-16_ohm_m2": 5.53, "resistivity_times_mean_free_path_along_worst_axis_1e-16_ohm_m2": 8.74}, "ground_state": {"method": "r²SCAN", "program": "dft", "energy_above_hull_meV_per_atom": 63, "magnetic_order": "antiferromagnetic"}, "notes_on_the_results": {"notes": ["The plasma frequency is 5.84 eV along c, 4.71 along a and 4.37 along b, with a root mean square of 5.01. On their own k-mesh, these sums have 1.10 states per eV and atom at the Fermi level.", "The resistivity times λ is 5.53 × 10⁻¹⁶ Ω m² along c, 7.99 along a and 8.74 along b, with a harmonic mean of 7.13."]}, "run_times": {"this_property": ["r²SCAN single point with band energies, 11 runs (8 atoms, 2,016 k-points, spin-polarised): from 16 s (bands at 150 k-points) to 2.0 min (bands at 405 k-points) on 16 vCPUs, summing to 9.3 min.", "BoltzTraP2, band interpolation and Boltzmann transport, 4 runs (8 atoms, 18 bands): from 6 s (150 irreducible k-points) to 33 s (2,142 irreducible k-points) on 4 vCPUs (AMD EPYC), summing to 55 s.", "Together these used 2.5 vCPU-hours."]}}